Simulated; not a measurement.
{"formula": "CaLuCuSe2S", "space_group": "Cmcm", "property": "Bader charges", "method": {"name": "r²SCAN, with Bader's analysis of the density", "program": "our DFT code", "known_error": "In our tests on over 100 crystals, our DFT code's and VASP's mean charges of an element differed by 0.01 e in the median, and by about 0.3 e at most, in perchlorates, where our DFT code's match a calculation with all the electrons."}, "notes": ["A Bader charge is not an oxidation state: in a salt it's usually smaller, and in an alloy it also counts how the atoms share the space.", "Our own script averages the atoms' charges, and gives any maximum of the density on a bond between two like atoms of a non-metal or metalloid to those atoms.", "The remaining notes are on the crystal's structure and ground state.", "r²SCAN puts Cu's and Ag's filled d levels too high, so such a compound's gap is typically 0.6 to 1.1 eV too narrow, and can close."], "values": {"mean_charges_e": {"Ca": 1.54, "Lu": 1.91, "Cu": 0.33, "Se": -1.24, "S": -1.3}, "mean_basin_volumes_Å3": {"Ca": 14.1, "Lu": 13.8, "Cu": 13.4, "Se": 30.8, "S": 25.4}}, "structure": {"cell": {"a": 3.917, "b": 12.984, "c": 10.095}, "sites": [["Ca", "4c", 0, 0.2581, 0.25], ["Lu", "4a", 0, 0, 0], ["Cu", "4c", 0, 0.5212, 0.25], ["Se", "8f", 0, 0.3564, 0.567], ["S", "4c", 0, 0.9208, 0.25]], "relaxed_in": "r²SCAN", "starting_structure": "a calculated one from the Open Quantum Materials Database"}, "ground_state": {"method": "r²SCAN", "program": "our DFT code", "energy_above_hull_meV_per_atom": 1, "magnetic_order": "none"}, "run_times": {"this_property": ["Our DFT code, r²SCAN single point with Bader charges (12 atoms, 180 k-points): 45 s on 4 vCPUs (Intel Xeon)."]}}